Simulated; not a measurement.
{"formula": "BaBi(PO4)2", "space_group": "P-3", "property": "relaxed structure and formation energy", "method": {"name": "r²SCAN", "program": "dft", "known_error": "On oxides and halides in our tests, it missed measured formation enthalpies by 0.07 eV per atom and volumes by 1% on average. Its competing phases and elements may have used any of our builds. Put on one zero, their energies agreed within 0.13 meV per atom in nine of ten, but about one magnetic run in fifty ended in another state."}, "notes": ["A learned potential took the relaxation's first steps, and DFT finished it. No distortion of lower symmetry was looked for, except any that an order of spins or orbitals brings, so the crystal may be unstable against one.", "The values with spin–orbit coupling rest on a further run, with no atom moved and the spins started along c. All the others leave it out. In our tests on four compounds of Pb, formation energies lay 0.12 eV per atom below measured enthalpies on average without the coupling, and 0.03 below with it.", "Without spin–orbit coupling, which lowers free atoms of Tl, Pb, Bi and Po, the cohesive energy is too high.", "A label such as O1 counts that element's sites, in the structure's order.", "The formation energy is relative to bcc Ba, rhombohedral Bi, black P (measured enthalpies usually start from red P or else from white P, which lies higher) and O₂ molecules.", "Our list of phases has no other structure of this formula, so none was compared.", "Its gap is called direct or indirect in the zone of the magnetic cell, which is twice as large as the crystal's primitive cell and folds its bands.", "r²SCAN can choose the wrong magnetic order, or give one to a crystal that really has none."], "caution": "Some of these results are doubtful; see the notes after them.", "structure": {"cell": {"a": 5.018, "c": 8.074}, "sites": [["Ba", "1a", 0, 0, 0], ["Bi", "1b", 0, 0, 0.5], ["P", "2d", "1/3", "2/3", 0.2559], ["O", "2d", "1/3", "2/3", 0.0682], ["O", "6g", 0.056, 0.3611, 0.3176]], "relaxed_in": "r²SCAN", "before_relaxation": {"source": "a calculated one from the Alexandria database", "space_group": "P-3", "cell": {"a": 5.148, "c": 8.171}, "sites": [["Ba", "1a", 0, 0, 0], ["Bi", "1b", 0, 0, 0.5], ["P", "2d", "1/3", "2/3", 0.254], ["O", "2d", "1/3", "2/3", 0.0663], ["O", "6g", 0.0684, 0.3602, 0.3138]]}}, "values": {"formation_energy_eV_per_atom": -2.337, "energy_above_hull_meV_per_atom": 92, "cohesive_energy_eV_per_atom": 5.15, "band_gap_eV": 0.34, "gap_is_direct": false, "least_direct_gap_eV": 0.48, "density_g_per_cm3": 5.06, "volume_Å3_per_atom": 14.67, "magnetic_order": "antiferromagnetic", "kind_of_order_is_decided_in_this_method": true, "net_moment_μB_per_formula_unit": 0.0, "formation_energy_with_spin_orbit_eV_per_atom": -2.291, "band_gap_with_spin_orbit_eV": 0.35, "dimensions_of_bonding": 3, "is_polar": false, "nearest_neighbours_Å": {"P–O": 1.52, "Bi–O": 2.24, "Ba–O": 2.95}, "neighbours": {"Ba": "12 O (6 at 2.95 and 6 at 3.07 Å) [distorted BaO₁₂ cuboctahedron]", "Bi": "6 O at 2.24 Å [BiO₆ octahedron, angles 81 to 99°]", "P": "4 O (1 at 1.52 and 3 at 1.55 Å)", "O1": "1 P at 1.52 Å and 3 Ba at 2.95 Å", "O2": "1 P at 1.55 Å, 1 Bi at 2.24 Å (P–O–Bi 134°) and 1 Ba at 3.07 Å"}, "lowest_mixture_of_other_formulas": [{"formula": "BiPO4", "space_group": "P2_1/c", "share_of_atoms": 0.5, "formation_energy_eV_per_atom": -2.089, "structure_is_from": "the Materials Project"}, {"formula": "Ba2P2O7", "space_group": "Pnma", "share_of_atoms": 0.458, "formation_energy_eV_per_atom": -3.018, "structure_is_from": "the Materials Project"}, {"formula": "O2", "space_group": "C2/m", "share_of_atoms": 0.042, "formation_energy_eV_per_atom": -0.028, "structure_is_from": "the Materials Project"}], "energy_above_that_mixture_meV_per_atom": 92}, "notes_on_the_results": {"notes": ["The hull is built from a list of measured and predicted phases of these elements, in the same method. Most of those were relaxed by a learned potential and then loosely by DFT, which in a few left the potential's cell as it was. Unlike the crystal, the competing phases and elements weren't searched for opposed orders of spins that no one atom holds, which could lower some of them.", "Through its 12 O, Ba shares faces with 2 Bi, and edges with 6 Ba and 6 P. Through its 6 O, Bi shares faces with 2 Ba, and corners with 6 P. Through its 4 O, P shares edges with 3 Ba, and corners with 3 Bi.", "Each spin is spread over several atoms or lies between them. The spin density's absolute value adds up to 1.12 μB per formula unit, and the moments within atomic spheres, without their signs, to 0.79. The state that counts as parallel spins has a net moment of 1.00 μB per formula unit.", "Spin–orbit coupling changes the gap by at most a third, and on average narrows the direct gaps by under a third of the least one, so the bands are taken not to be inverted by it.", "In r²SCAN, a gap as narrow as this crystal's is often half the real one, or less.", "By the formula's charges, its Bi has a partly filled s shell, so in the real crystal those ions may split into two valences, and have no moments. In our tests the lowest forms of BaBiO₃, SrBiO₃ and BiO₂ had two Bi sites and no moments."]}, "run_times": {"relaxation_and_ground_state": ["The learned potential PET-MAD, first guess at the structure, which DFT may not use (12 atoms): 11 s on 4 vCPUs (AMD EPYC).", "r²SCAN single point, 6 runs (12 atoms): from 6 s (75 k-points, light settings) to 11 s (100 k-points, spin-polarised, light settings) on 4 vCPUs (AMD EPYC), summing to 55 s.", "r²SCAN single point, 5 runs: from 5 s (24 atoms, 50 k-points, spin-polarised, light settings) to 11 s (24 atoms, 48 k-points, spin-polarised, light settings) on 16 vCPUs (AMD EPYC), summing to 45 s.", "r²SCAN relaxation, 3 runs (12 atoms): from 7 s (288 k-points, 2 steps) to 12 s (150 k-points, spin-polarised, 7 steps) on 16 vCPUs (AMD EPYC), summing to 29 s.", "r²SCAN single point, 15 runs (spin-polarised): from 10 s (12 atoms, 36 k-points, light settings) to 2.2 min (24 atoms, 144 k-points) on 4 vCPUs (Intel Xeon), summing to 13 min.", "r²SCAN single point with band energies, 4 runs (24 atoms, spin-polarised): from 46 s (50 k-points, bands at 10 k-points) to 2.1 min (144 k-points, bands at 70 k-points) on 4 vCPUs (Intel Xeon), summing to 5.1 min.", "r²SCAN+SOC single point with band energies (24 atoms, 50 k-points, bands at 10 k-points): 20 min on 4 vCPUs (Intel Xeon).", "r²SCAN+SOC single point with band energies (24 atoms, 50 k-points, with a search for the band edges over many further k-points): 17 min on 16 vCPUs (Intel Xeon).", "Together these used 7.6 vCPU-hours."]}}